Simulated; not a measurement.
{"formula": "Co4InO8", "space_group": "Cm", "property": "magnetic ordering temperature, exchange couplings and magnons", "method": {"name": "r²SCAN+U (U = 2.3 eV on Co) fit to collinear orders' energies, with a classical Monte Carlo", "program": "The DFT code and UppASD 6.0.2", "known_error": "On oxides and fluorides with a U it was mostly too low, and came within a quarter of the measured ordering temperature for 7 of 9 in our first test but only 1 of 11 in a second, where it gave 0.1 to 2 times the measured one, and it was far too high for a ferromagnetic iodide."}, "notes": ["These values belong to the calculated collinear order, which may well not be the real one, and another order would have others.", "The couplings are from the energies of collinear orders, with the relaxed crystal held. 10 runs were made, in cells of up to 26 atoms. The k-meshes have 64 to 75 points.", "They are fitted to E = −Σ J e·e over pairs of unit vectors, so a positive J favours parallel spins. There are 5 couplings, out to 8.2 Å, which take in those of longer bonds. They have as many terms as there are energies, so nothing tests the fit.", "The model leaves out anisotropy, which can hold a collinear order against a small gain.", "The Curie–Weiss temperature is much rougher than an ordering temperature, and can have the wrong sign where couplings compete.", "A coupling's neighbours are the number of such pairs that an atom of its first site has, on average.", "With the same couplings, quantum spins S would have mean-field and Curie–Weiss temperatures (S + 1)/S times as large as these classical ones.", "With a U the couplings and magnons may still be too strong. Classical spins order too low, which can hide that in the temperature.", "An element's sites are numbered as they come in the structure.", "The remaining notes are on the crystal's structure and ground state.", "In our tests on oxides, the gap in r²SCAN with a U missed measured ones by 0.5 eV on average, and was about as often too wide as too narrow.", "r²SCAN+U can choose the wrong magnetic order, or give one to a crystal that really has none.", "With a U, an order of the d orbitals can distort a crystal far more than it really does."], "caution": "Some of these results are doubtful; see the notes after them.", "values": {"curie_temperature_K": null, "mean_field_temperature_K": null, "curie_weiss_temperature_K": 12, "model_keeps_the_order": false, "magnon_bandwidth_meV": null, "mean_spins_with_what_they_induce_μB": {"Co2": 1.0}, "chief_couplings": [{"pair": "Co2–Co2", "distance_Å": 5.77, "neighbours": 2, "J_meV": -0.1}, {"pair": "Co2–Co2", "distance_Å": 5.77, "neighbours": 4, "J_meV": -0.03}, {"pair": "Co2–Co2", "distance_Å": 5.77, "neighbours": 2, "J_meV": -0.01}, {"pair": "Co2–Co2", "distance_Å": 5.8, "neighbours": 4, "J_meV": 0.84}, {"pair": "Co2–Co2", "distance_Å": 8.16, "neighbours": 4, "J_meV": 0.01}]}, "structure": {"cell": {"a": 9.99, "b": 5.781, "c": 5.764, "beta": 124.84}, "sites": [["Co", "2a", 0, 0, 0], ["Co", "2a", 0.0001, 0, 0.5153], ["Co", "4b", 0.2428, 0.2429, 0.0003], ["In", "2a", 0.6226, 0, 0.3848], ["O", "2a", 0.2255, 0, 0.7651], ["O", "2a", 0.228, 0, 0.2007], ["O", "2a", 0.7642, 0, 0.237], ["O", "2a", 0.7651, 0, 0.8079], ["O", "4b", 0.013, 0.2158, 0.7655], ["O", "4b", 0.4785, 0.284, 0.2362]], "relaxed_in": "r²SCAN+U (U = 2.3 eV on Co)", "starting_structure": "a calculated one, made by putting other elements into a structure from the Materials Project or the Crystallography Open Database and relaxing it with the learned potential PET-OMat"}, "ground_state": {"method": "r²SCAN+U", "program": "dft", "energy_above_hull_meV_per_atom": 110, "magnetic_order": "ferromagnetic", "kind_of_order_is_decided_in_this_method": false}, "notes_on_the_results": {"notes": ["All of one atom's couplings add up to: Co2 +3.11 meV.", "Cooled in UppASD, the model ends in another collinear order, 0.07 meV per spin below this order. That gain is 4.1% of the cooled state's energy. In that state the Co2–Co2 pairs at 5.77 Å that are parallel in this order have a mean cosine of −0.50, and the Co2–Co2 pairs at 8.16 Å that are parallel in this order have a mean cosine of −1.00.", "In a classical Monte Carlo (UppASD) the cooled state orders at 6.8 K, against 13 K in mean field. Since that state isn't the collinear order that was calculated, neither of its temperatures is given as a value.", "The remaining notes are on the crystal's structure and ground state.", "The crystal's structure is within 0.1 Å of space group F-43m.", "The crystal's relaxation began in space group F-43m with 13 atoms in the primitive cell, and didn't keep that symmetry.", "The magnetic order is undecided, since the lowest states are too close to rank with confidence.", "The gap depends on the order: in r²SCAN+U and on the same k-points, another state, with opposed spins and no net moment, has a gap that is 0.23 eV wider."]}, "run_times": {"this_property": ["r²SCAN+U single point, 10 runs (26 atoms, spin-polarised): from 38 s (64 k-points) to 2.1 min (75 k-points) on 16 vCPUs (Intel Xeon), summing to 11 min.", "UppASD, classical Heisenberg Monte Carlo temperature scan with the model's ground state (1 spin and 8 couplings per cell, supercells of some thousands of spins): 19 s on 16 vCPUs (Intel Xeon).", "Together these used 3.0 vCPU-hours."]}}